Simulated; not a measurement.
{"material": "amorphous SiO₂/largely crystalline HfO₂ with an oxide layer of Li, at 10.9×10¹⁴ cations/cm²", "family": "thinner and thicker dipole layers between amorphous silica and largely crystalline hafnia", "design": {"dopant": "Li", "codopant": null, "share": 50, "cations": 12}, "added_cations_1e14_per_cm2": {"Li": 10.88}, "method": "Learned potentials made this structure. NEP89 quenched the two films, and PET-MAD relaxed them, and then, with every mass set to 25 u, melted the middle of the stack at 5000 K, held it at 3200 K for 4.5 ps, cooled it to 1400 K in 9 ps and then to 100 K, and relaxed it. r²SCAN at 500 eV (PAW, Γ point, dipole correction) then relaxed it for up to 12 steps, towards 0.12 eV/Å. Atoms tagged 0 stayed where the potentials put them, and those tagged 2 moved as one body. The undoped stacks' and crystalline oxides' values were calculated beforehand in the DFT code, with the same PAW files. A threshold shift is the vacuum step of a blank, which is the same stack with a layer of HfO₂, less this stack's. The blank's layer has as many cations as this one. What HSE06 adds to the blank is taken from a blank with eight. No cell was tested for whether bonds still join the silica to the hafnia.", "check_against_measurements": "At this dose the method failed its check. With La, Al and Y, mean shifts from the blank were 0.37 V off, where predicting no shift gives 0.29, though the three came out in the measured order. From the stack with no layer, which wasn't the check's zero, they were 0.20 V off. The measured values were interpolated or scaled from other doses, and the other elements and quantities are unchecked at this one. No measured shift was compared for Li.", "limits": "There is no silicon channel, gate metal or fixed charge, and the layer was put at the interface by hand. The potentials have no explicit long-range electrostatics. PET-MAD's energies favour large dipoles more than r²SCAN's do, so it probably exaggerates differences between layers. The slab's free faces can set its gap. The melt's height is fixed by an assumed volume for each oxide, which the added thickness mostly repeats.", "note": "This is one small glass. Its step scatters from glass to glass by 0.6 to 1.2 V, depending on the layer, so only the mean of many is a prediction. A state's shares are as the DFT code divides it among the atoms, and another division would give other shares.", "zero_of_the_shifts": "The blank only adds HfO₂ to HfO₂, which should shift nothing, yet its vacuum step lies 0.41 ± 0.05 V from that of the stack with no layer, for an unknown cause. So the zero of these shifts is unsure by about that much, and those from the blank were mostly more negative than the measured ones.", "threshold_shift_of_all_cells_V": {"mean": -1.073, "standard_error": 0.085, "cells": 125, "mean_from_the_stack_with_no_layer": -0.671}, "r2SCAN": {"vacuum_step_hafnia_less_silica_eV": -0.266, "slab_gap_eV": 4.335, "highest_filled_state_shares": {"O": 0.92, "Si": 0.01, "Hf": 0.02, "Li": 0.05}, "lowest_empty_state_shares": {"O": 0.66, "Si": 0.27, "Hf": 0.0, "Li": 0.06}, "threshold_shift_V": -1.074, "largest_force_left_eV_per_angstrom": 0.151, "dopants": {"Li": {"effective_coordination_number": 2.93, "oxygen_bond_angstrom": 1.933, "share_of_its_oxygens_on_Si": 0.75, "share_of_its_oxygens_on_Hf": 0.5}}, "Si_O_Si_bridges": 38, "oxygens_on_one_Si": 20, "O_O_bonds": 0}, "structure_from_the_learned_potentials": {"cell_angstrom": [10.5, 10.5, 28.0], "elements": "O O O O O O O O O O Si O O Si O Si O Si Si Si O O Si O Si Si O O O O O O O O O Si Si Si Si O O O O Si Si Si Si O O O O O O Si O Si Si Si O Si Si O O O Si O O O O O O O Hf O O Hf O O O Hf Hf O Hf O Hf Hf Hf Hf O Hf O O Hf O O O Hf Hf Hf O O O O O O O O O O O O Hf Hf O Hf Hf O O O Hf O O Hf O O O O O Hf O O O O O O Hf O O Hf O O O O Hf O Li Li O O Li Li Li O Li Li Li Li Li Li Li O O", "tags": "000000101001100110010111001110000001011111110011010100101011101010111111111211222211112211212122112222211112221211221211111121212122122122112222111111111111111111", "positions_angstrom": [[5.554, 1.892, 6.285], [6.562, 4.452, 5.777], [10.26, 9.547, 7.722], [0.335, 1.472, 8.841], [4.855, 10.169, 7.65], [3.696, 0.195, 5.309], [0.226, 6.731, 10.456], [0.95, 10.071, 5.396], [7.938, 3.345, 15.436], [6.982, 8.707, 7.75], [5.445, 3.518, 6.579], [2.357, 4.939, 15.267], [4.008, 0.347, 11.339], [2.313, 3.588, 6.213], [0.058, 5.784, 7.988], [7.434, 6.228, 11.676], [3.645, 7.541, 10.979], [0.138, 5.9, 6.374], [1.889, 1.726, 8.445], [4.566, 9.936, 14.101], [4.656, 7.613, 8.555], [2.295, 6.673, 8.817], [9.139, 3.727, 16.415], [7.457, 3.473, 9.97], [2.177, 0.62, 5.769], [10.296, 10.442, 9.051], [0.051, 6.048, 13.128], [2.978, 3.354, 11.955], [8.724, 2.255, 11.851], [8.821, 9.131, 5.692], [3.919, 3.954, 6.121], [5.776, 3.847, 8.169], [0.394, 7.495, 6.024], [2.238, 0.575, 7.377], [6.264, 9.827, 5.509], [5.454, 10.21, 11.423], [7.304, 8.705, 6.137], [2.836, 3.767, 10.381], [0.981, 5.877, 9.323], [10.118, 2.445, 16.916], [8.777, 0.045, 9.502], [6.765, 5.874, 10.184], [5.486, 9.303, 12.818], [3.71, 6.704, 9.635], [7.601, 5.665, 6.219], [6.919, 4.729, 8.973], [7.634, 3.456, 11.652], [5.067, 9.109, 15.368], [7.612, 5.646, 7.842], [6.382, 6.542, 12.807], [9.173, 5.46, 5.773], [6.783, 0.673, 11.483], [2.057, 3.175, 7.76], [10.387, 9.056, 6.18], [0.686, 9.748, 10.237], [5.102, 0.3, 6.165], [10.245, 7.062, 11.967], [5.566, 8.991, 8.515], [1.378, 4.465, 10.045], [8.113, 0.851, 12.438], [2.865, 6.491, 15.273], [7.103, 7.134, 5.682], [8.611, 7.397, 11.617], [1.957, 2.213, 5.347], [0.235, 9.971, 11.805], [1.336, 4.87, 5.863], [5.918, 9.363, 10.067], [1.134, 0.65, 12.346], [3.895, 5.016, 9.952], [0.512, 8.486, 12.43], [2.814, 2.202, 9.729], [6.44, 3.233, 12.699], [1.519, 3.387, 16.168], [1.891, 2.507, 14.364], [8.321, 6.966, 19.039], [1.313, 7.249, 21.159], [6.623, 6.903, 16.903], [6.299, 3.921, 18.098], [8.312, 5.883, 22.635], [10.063, 4.584, 22.264], [4.815, 2.0, 21.162], [4.815, 5.88, 22.631], [10.189, 6.015, 18.482], [8.277, 1.795, 19.079], [2.83, 1.481, 12.98], [6.364, 2.39, 14.642], [6.561, 9.832, 22.261], [6.566, 4.587, 22.262], [1.024, 10.196, 17.895], [6.734, 0.694, 18.397], [6.561, 8.36, 20.869], [1.285, 1.928, 19.123], [1.312, 1.998, 21.163], [9.981, 7.339, 17.028], [1.312, 8.689, 22.684], [8.311, 0.631, 22.638], [4.944, 8.242, 17.201], [10.1, 0.989, 18.438], [10.061, 9.834, 22.262], [3.064, 3.109, 20.877], [10.063, 3.11, 20.875], [8.31, 8.689, 22.681], [4.816, 3.44, 22.688], [2.998, 9.926, 13.739], [7.727, 0.907, 13.97], [4.878, 6.831, 18.966], [3.664, 4.124, 18.332], [4.809, 0.63, 22.634], [10.063, 8.36, 20.872], [3.063, 8.361, 20.872], [3.61, 9.405, 17.971], [8.312, 7.248, 21.156], [2.943, 5.851, 18.552], [3.609, 6.673, 16.76], [4.812, 7.248, 21.157], [3.064, 4.584, 22.264], [8.09, 8.673, 15.242], [1.314, 5.879, 22.632], [4.772, 1.081, 14.024], [6.703, 5.729, 18.532], [8.777, 4.703, 17.678], [10.253, 4.435, 15.453], [8.217, 8.321, 17.085], [1.211, 4.848, 17.784], [8.314, 3.441, 22.688], [8.672, 10.322, 17.456], [10.06, 5.831, 20.676], [6.221, 1.45, 16.577], [8.313, 1.997, 21.163], [2.9, 1.971, 16.918], [1.312, 3.438, 22.691], [3.055, 0.582, 20.677], [3.893, 6.598, 14.069], [3.063, 5.833, 20.677], [10.058, 0.582, 20.678], [2.776, 0.627, 18.461], [4.812, 8.688, 22.685], [6.56, 0.582, 20.677], [4.8, 2.966, 17.25], [4.836, 1.511, 18.888], [1.31, 0.629, 22.636], [6.564, 5.832, 20.674], [6.566, 3.111, 20.874], [3.061, 9.835, 22.262], [8.334, 4.87, 12.021], [2.205, 4.431, 13.41], [4.611, 7.253, 12.53], [1.654, 7.535, 15.363], [1.352, 7.105, 19.064], [8.028, 9.046, 10.247], [7.8, 1.518, 9.709], [2.837, 9.222, 11.084], [6.472, 9.246, 18.087], [0.101, 6.462, 15.183], [8.341, 10.494, 15.446], [9.603, 4.585, 13.645], [6.788, 8.051, 14.096], [5.302, 5.326, 14.099], [1.186, 8.431, 17.14], [1.691, 8.668, 13.988], [5.054, 3.681, 15.366], [9.163, 10.172, 12.126]]}, "structure_after_r2SCAN": {"cell_angstrom": [10.5, 10.5, 28.0], "elements": "O O O O O O O O O O Si O O Si O Si O Si Si Si O O Si O Si Si O O O O O O O O O Si Si Si Si O O O O Si Si Si Si O O O O O O Si O Si Si Si O Si Si O O O Si O O O O O O O Hf O O Hf O O O Hf Hf O Hf O Hf Hf Hf Hf O Hf O O Hf O O O Hf Hf Hf O O O O O O O O O O O O Hf Hf O Hf Hf O O O Hf O O Hf O O O O O Hf O O O O O O Hf O O Hf O O O O Hf O Li Li O O Li Li Li O Li Li Li Li Li Li Li O O", "tags": "000000101001100110010111001110000001011111110011010100101011101010111111111211222211112211212122112222211112221211221211111121212122122122112222111111111111111111", "positions_angstrom": [[5.554, 1.892, 6.285], [6.562, 4.452, 5.777], [10.26, 9.547, 7.722], [0.335, 1.472, 8.841], [4.855, 10.169, 7.65], [3.696, 0.195, 5.309], [0.249, 6.743, 10.429], [0.95, 10.071, 5.396], [8.105, 3.474, 15.206], [6.982, 8.707, 7.75], [5.445, 3.518, 6.579], [2.401, 5.016, 15.096], [4.072, 0.386, 11.254], [2.313, 3.588, 6.213], [0.058, 5.784, 7.988], [7.472, 6.229, 11.637], [3.624, 7.568, 10.946], [0.138, 5.9, 6.374], [1.889, 1.726, 8.445], [4.669, 10.009, 14.023], [4.656, 7.613, 8.555], [2.303, 6.662, 8.78], [9.254, 3.803, 16.289], [7.572, 3.482, 9.866], [2.177, 0.62, 5.769], [10.296, 10.442, 9.051], [0.002, 6.082, 13.098], [3.007, 3.374, 11.925], [8.848, 2.263, 11.72], [8.821, 9.131, 5.692], [3.919, 3.954, 6.121], [5.776, 3.847, 8.169], [0.394, 7.495, 6.024], [2.238, 0.575, 7.377], [6.264, 9.827, 5.509], [5.515, 10.259, 11.364], [7.304, 8.705, 6.137], [2.853, 3.776, 10.359], [0.995, 5.876, 9.309], [10.198, 2.51, 16.778], [8.778, 0.038, 9.487], [6.743, 5.852, 10.181], [5.568, 9.346, 12.744], [3.704, 6.707, 9.619], [7.601, 5.665, 6.219], [6.919, 4.729, 8.973], [7.768, 3.467, 11.532], [5.191, 9.199, 15.286], [7.612, 5.646, 7.842], [6.436, 6.544, 12.777], [9.173, 5.46, 5.773], [6.86, 0.7, 11.39], [2.057, 3.175, 7.76], [10.387, 9.056, 6.18], [0.738, 9.766, 10.2], [5.102, 0.3, 6.165], [10.249, 7.09, 11.926], [5.566, 8.991, 8.515], [1.392, 4.465, 10.028], [8.206, 0.879, 12.321], [2.89, 6.559, 15.134], [7.103, 7.134, 5.682], [8.62, 7.426, 11.54], [1.957, 2.213, 5.347], [0.306, 9.982, 11.775], [1.336, 4.87, 5.863], [5.953, 9.357, 10.046], [1.193, 0.66, 12.328], [3.907, 5.026, 9.922], [0.557, 8.489, 12.374], [2.829, 2.207, 9.712], [6.546, 3.228, 12.53], [1.72, 3.494, 16.222], [1.977, 2.554, 14.342], [8.374, 7.069, 18.848], [1.401, 7.293, 20.948], [6.685, 6.931, 16.698], [6.006, 4.052, 18.076], [8.401, 5.928, 22.423], [10.151, 4.628, 22.052], [4.903, 2.044, 20.95], [4.903, 5.925, 22.42], [10.202, 6.11, 18.311], [8.355, 1.845, 18.877], [2.88, 1.527, 12.98], [6.516, 2.468, 14.48], [6.649, 9.877, 22.05], [6.654, 4.632, 22.05], [1.078, 10.206, 17.727], [6.826, 0.716, 18.22], [6.65, 8.404, 20.658], [1.386, 1.979, 18.894], [1.4, 2.042, 20.952], [10.03, 7.4, 16.834], [1.4, 8.733, 22.473], [8.399, 0.675, 22.427], [5.009, 8.252, 17.058], [10.182, 1.03, 18.249], [10.149, 9.879, 22.05], [3.152, 3.154, 20.666], [10.151, 3.154, 20.664], [8.398, 8.734, 22.47], [4.904, 3.485, 22.477], [3.099, 9.983, 13.688], [7.849, 0.961, 13.856], [4.934, 6.819, 18.774], [3.342, 4.139, 17.46], [4.898, 0.675, 22.422], [10.151, 8.404, 20.66], [3.151, 8.406, 20.66], [3.694, 9.378, 17.88], [8.4, 7.292, 20.945], [2.965, 5.848, 18.363], [3.578, 6.766, 16.644], [4.9, 7.293, 20.946], [3.152, 4.628, 22.052], [8.193, 8.726, 15.033], [1.402, 5.924, 22.421], [4.886, 1.146, 13.918], [6.781, 5.768, 18.332], [8.727, 4.742, 17.55], [10.393, 4.576, 15.44], [8.27, 8.376, 16.876], [1.134, 4.842, 17.804], [8.402, 3.485, 22.477], [8.743, 10.362, 17.273], [10.148, 5.876, 20.465], [6.378, 1.546, 16.408], [8.401, 2.042, 20.952], [3.051, 1.792, 16.678], [1.4, 3.482, 22.48], [3.144, 0.627, 20.466], [3.987, 6.762, 14.008], [3.151, 5.877, 20.466], [10.147, 0.626, 20.467], [2.84, 0.592, 18.269], [4.901, 8.733, 22.474], [6.648, 0.627, 20.466], [4.837, 2.905, 17.005], [4.92, 1.555, 18.696], [1.398, 0.674, 22.424], [6.653, 5.877, 20.463], [6.654, 3.155, 20.663], [3.15, 9.88, 22.051], [8.416, 4.894, 11.924], [2.109, 4.318, 13.383], [4.687, 7.31, 12.439], [1.68, 7.602, 15.191], [1.448, 7.15, 18.83], [8.062, 9.059, 10.316], [7.779, 1.503, 9.601], [2.912, 9.302, 10.941], [6.542, 9.277, 17.907], [0.129, 6.556, 15.04], [8.558, 10.521, 15.259], [9.551, 4.644, 13.702], [6.814, 8.089, 13.992], [5.315, 5.41, 14.047], [1.246, 8.464, 16.932], [1.896, 8.618, 13.764], [5.181, 3.725, 15.177], [9.226, 10.169, 12.05]]}, "run_times": ["melt and quench of 2 cells with the learned potential PET-MAD, 64 runs (162 atoms): 2,382 to 5,534 s each on 4 vCPUs (AMD EPYC, Intel Xeon).", "r²SCAN relaxation, 125 runs (162 atoms): 84 to 815 s each on 16 vCPUs (AMD EPYC, Intel Xeon).", "HSE06 single point, 4 runs (162 atoms): 413 to 590 s each on 16 vCPUs (AMD EPYC)."]}